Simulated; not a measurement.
{"formula": "MgO", "space_group": "Fm-3m", "property": "relaxed structure and ground state", "method": {"name": "B3LYP", "program": "dft", "in_general": "The crystal is relaxed with density functional theory in a plane-wave PAW code, using B3LYP, a hybrid functional that was fitted to molecules, with a fifth of exact exchange, with spin. DFT starts from a learned potential's guess (PET-MAD or PET-OMat) where that lies near the starting structure, and from the starting structure too where the guess goes far. A few collinear magnetic orders are tried wherever a moment survives, and the relaxation keeps the starting symmetry unless such an order lowers it. All this is at 0 K, for perfectly ordered crystals, without zero-point energy, spin–orbit coupling, a Hubbard U or long-range dispersion forces. Here r²SCAN relaxes each crystal first and searches its magnetic orders. B3LYP then relaxes it again on a coarser k-mesh, and its energy is corrected to the usual mesh by the change that r²SCAN shows between the two. In HSE06, where we tested it, that leaves an error of about 2 meV per atom in an insulator, and up to 20 in a metal. Where both functionals give a crystal no moments and a gap of over 0.15 eV, and r²SCAN shows that the coarser mesh displaces its structure, that is corrected in the same way."}, "values": {"volume_Å3_per_atom": 9.42, "density_g_per_cm3": 3.55, "formation_energy_eV_per_atom": -3.022, "band_gap_eV": 6.91, "least_direct_gap_eV": 6.91, "magnetic_order": "none"}, "structure": {"cell": {"a": 4.223}, "sites": [["Mg", "4a", 0, 0, 0], ["O", "4b", 0.5, 0.5, 0.5]], "relaxed_in": "B3LYP", "starting_structure": "a measured one from the Crystallography Open Database", "before_relaxation": {"space_group": "Fm-3m", "cell": {"a": 4.212}, "sites": [["Mg", "4a", 0, 0, 0], ["O", "4b", 0.5, 0.5, 0.5]]}}, "measured": ["Measured at 298 K: a = 4.212 Å (Fiquet et al., Physics and Chemistry of Minerals, 1999; COD 9006768). The relaxed volume is 0.8% larger."], "notes_on_the_results": {"notes": ["Relaxed MgO: space group Fm-3m, 2 atoms in the primitive cell, 9.42 Å³ per atom, 3.55 g/cm³", "Neighbours: Mg has 6 O at 2.11 Å [MgO₆ octahedron]. O has 6 Mg at 2.11 Å. The shortest Mg–Mg distance is 2.99 Å.", "Formation energy: −3.022 eV per atom, from hcp Mg (space group P6_3/mmc) and O₂ molecules.", "Magnetism: no moments.", "r²SCAN had relaxed the crystal to 9.29 Å³ per atom.", "Band gap (B3LYP): 6.91 eV, direct, at Γ. On this structure r²SCAN's gap is 5.55 eV, and direct."]}, "run_times": {"this_calculation": ["r²SCAN single point, 4 runs (2 atoms): from 1 s (8×8×8 k-mesh, spin-polarised) to 2 s (6×6×6 k-mesh) on 4 vCPUs (Intel Xeon), summing to 5 s.", "r²SCAN relaxation (2 atoms, 8×8×8 k-mesh, 4 steps): 2 s on 4 vCPUs (Intel Xeon).", "B3LYP relaxation (2 atoms, 6×6×6 k-mesh, 4 steps): 10 s on 16 vCPUs (Intel Xeon).", "r²SCAN single point with band energies, 2 runs (2 atoms, 8×8×8 k-mesh): 1 s (bands at 2 k-points) and 3 s (bands at 108 k-points) on 4 vCPUs (Intel Xeon).", "B3LYP single point (2 atoms, 7×7×7 k-mesh): 1 s on 16 vCPUs (Intel Xeon).", "Together these used 3.7 vCPU-minutes."]}}